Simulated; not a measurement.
{"formula": "MgSiO3", "space_group": "R-3", "property": "effective masses", "method": {"name": "r²SCAN without spin–orbit coupling or phonons, as the bare bands' conductivity masses, averaged over each edge's carriers at 300 K", "program": "The DFT code and BoltzTraP2 26.3.1", "known_error": "We have no test on bands as narrow as its holes', whose masses depend strongly on the functional, and whose real carriers often hop as small polarons, while in our tests the electrons' masses of 12 semiconductors were 8% off HSE06's."}, "notes": ["A carrier's mass is the harmonic mean over directions.", "The distance to the next band is the least at one k-point, among the states within 0.1 eV of the edge.", "Coordinates of k are in the reciprocal axes of the conventional cell.", "The remaining notes are on the crystal's structure and ground state.", "The gap in r²SCAN is typically 20 to 30% too narrow, by our tests."], "structure": {"cell": {"a": 4.731, "c": 13.562}, "sites": [["Mg", "6c", 0, 0, 0.1404], ["Si", "6c", 0, 0, 0.3422], ["O", "18f", 0.0113, 0.3807, 0.9264]], "relaxed_in": "r²SCAN", "starting_structure": "a calculated one from the Materials Project"}, "values": {"electron_mass_mₑ": 0.41, "electron_masses_by_direction_mₑ": {"in the ab plane": 0.4, "along c": 0.43}, "electron_density_of_states_mass_mₑ": 0.41, "effective_density_of_conduction_states_at_300_K_per_cm3": 6.5e+18, "conduction_bottom_at": "Γ", "distance_to_the_next_conduction_band_eV": 3.42, "hole_mass_mₑ": 4.1, "hole_masses_by_direction_mₑ": {"in the ab plane": 6.4, "along c": 2.4}, "hole_density_of_states_mass_mₑ": 12, "effective_density_of_valence_states_at_300_K_per_cm3": 1.1e+21, "valence_top_at": "near k = (0.08, 0.18, 0.07)", "distance_to_the_next_valence_band_eV": 0.0}, "ground_state": {"method": "r²SCAN", "program": "dft", "energy_above_hull_meV_per_atom": 109, "magnetic_order": "none"}, "notes_on_the_results": {"notes": ["The remaining notes are on the crystal's structure and ground state.", "The crystal lies 109 meV per atom above another structure of this formula, a measured one (COD 1548551) in space group P2_1/c."]}, "run_times": {"this_property": ["r²SCAN single point with band energies, 2 runs (10 atoms, 100 k-points): 3 s (bands at 1 k-point) and 6 s (bands at 114 k-points) on 4 vCPUs (AMD EPYC).", "r²SCAN single point with band energies, 4 runs (10 atoms, 100 k-points): from 5 s (bands at 320 k-points) to 7 s (bands at 264 k-points) on 16 vCPUs (AMD EPYC), summing to 25 s.", "BoltzTraP2, band interpolation and Boltzmann transport (10 atoms, 6 bands, 630 irreducible k-points): 14 s on 4 vCPUs (AMD EPYC).", "Together these used 8.2 vCPU-minutes."]}}